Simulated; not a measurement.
{"title": "GeH₄(g) → GeH₃* + H*, at the two atoms of one dimer (bare Ge and bare Ge) on otherwise H-covered Ge(001)-2×1", "sort": "dissociative adsorption", "process": "epitaxy on Ge from the vapour, or its doping, pretreatment or contamination", "equation": "GeH₄(g) → GeH₃* + H*", "surface": "H-covered Ge(001)-2×1: rows of dimers, eight to a cell. Each dangling bond bears H, except at the reacting site. The site is the two atoms of one dimer (Ge and Ge), which are bare. What it costs to uncover a site isn't counted. In the equation, * marks a group on the surface.", "molecules": ["germane"], "series": [{"series": "dissociative adsorption, as the crystal changes (reaction: GeH₄(g) → GeH₃* + H*; face: (001)-2×1; cover of the other sites: H; site: the two atoms of one dimer)", "what_changes": "the crystal", "here": "Ge, at the two atoms of one dimer (bare Ge and bare Ge)"}, {"series": "dissociative adsorption, as the reaction changes (crystal: Ge; face: (001)-2×1; cover of the other sites: H; at the two atoms of one dimer (bare Ge and bare Ge))", "what_changes": "the reaction", "here": "GeH₄(g) → GeH₃* + H*"}, {"series": "dissociative adsorption, as the cover of the other sites changes (reaction: GeH₄(g) → GeH₃* + H*; crystal: Ge; face: (001)-2×1; at the two atoms of one dimer (bare Ge and bare Ge))", "what_changes": "the cover of the other sites", "here": "H"}, {"series": "dissociative adsorption, as the face changes (reaction: GeH₄(g) → GeH₃* + H*; crystal: Ge; cover of the other sites: H)", "what_changes": "the face", "here": "(001)-2×1, at the two atoms of one dimer (bare Ge and bare Ge)"}, {"series": "dissociative adsorption, as the site's atoms change (reaction: GeH₄(g) → GeH₃* + H*; crystal: Ge; face: (001)-2×1; cover of the other sites: H; site: the two atoms of one dimer)", "what_changes": "the site's atoms", "here": "at the two atoms of one dimer (bare Ge and bare Ge)"}], "method": {"slab": "The slab has 7 atomic layers, and was built at the bulk's r²SCAN+rVV10 lattice constants. Its lowest two layers are held, as is the underside's ending of H. The top's reconstruction and cover were chosen, and weren't tested against others. For this record DFT relaxed all but the 64 held atoms of the slab's 158 (Ge₁₁₂H₄₆), in a periodic cell of 16.00 by 16.00 Å at 90° (2.56 nm²) that is 27.5 Å high.", "dft": "Plane-wave PAW DFT in our DFT code, with a cutoff of 510 eV (around which the plane waves fade out), the single k-point (0.25, 0.25), Gaussian smearing of 0.02 eV and a dipole correction. Each gas is one molecule in a box, at the same cutoff. Structures were converged on r²SCAN+rVV10's own forces, to 0.03 eV/Å unless a doubt says otherwise, by our optimiser, in which a learned potential only chooses the next point. Each energy is then a single point with a search for lower electronic states, magnetic ones included. The values in HSE06-D3(BJ), rev-vdW-DF2 and RPBE are such single points on r²SCAN+rVV10's structures, and not those methods' own minima or saddles. RPBE has no dispersion term, so can put a state that dispersion binds, as it does a large adsorbed molecule, far too high.", "search": "Paths were searched with the potential PET-MAD (PET-MAD-S 1.6, learned from r²SCAN without spin), with D3(BJ) added. From 2 choices of reacting atoms it relaxed 99 poses with the bonds half made, tried to climb from 7 of them to saddles, and drove the bonds from 10 other starts, and found 11 paths, repeats included. 2 of the lowest paths were then tried in DFT. The record gives one that runs downhill from the gas if there is one, and otherwise the lowest, preferring those without side reactions. Each saddle has a negative curvature in DFT, and was followed down on both sides. A lower path, or another reaction altogether, may exist. Any barrier between the gas and the path's start wasn't searched for in DFT.", "clusters": "A value “on a cluster” is the slab's in HSE06-D3(BJ), plus the named method's less HSE06-D3(BJ)'s on H16Ge10, which is cut from each structure around the reacting atoms, with H on its 12 cut bonds. A gas is its own cluster. Those runs are our DFT code's, all-electron and scalar-relativistic, with the functionals in x2c-TZVPPall with added diffuse functions, and with no counterpoise correction. Whatever the cluster leaves out, such as most of a molecule's binding by dispersion, stays the hybrid's. As a test of the cut, the change from r²SCAN+rVV10 to HSE06-D3(BJ) in the barrier differs by 0.05 eV between cluster and slab, or 9% of that value.", "zero_point_terms": "They are harmonic, from the vibrations of 11 atoms at and around the reacting bonds, with all the others held. Each is for r²SCAN+rVV10's own states, and needn't suit a method whose value is between others.", "warnings": "The optimiser's points go through the program's interface for dynamics, which can warn of a trajectory's energy whenever the search jumps to an unrelated structure. A real change of electronic state at a given structure shows against its single point, and is then listed as a doubt."}, "known_errors": ["This sort of step missed our check against measurements. Against 3 measured activation energies of hydrides' and HCl's sticking on Si(001) and Ge(001), with zero-point terms added and the lowest of our mechanisms for each, r²SCAN+rVV10 was off by 0.33 eV on average (98% of their mean size), and too low in each. On the same structures the error was 0.26 eV (77%) in HSE06-D3(BJ), 0.21 eV (62%) in rev-vdW-DF2, 0.19 eV (57%) in RPBE. An apparent activation energy of sticking is only a rough measure of the saddle's energy from the gas.", "In 94 random steps of this kind, a second search with two to four times the tries found a path more than 0.1 eV lower, or one with no barrier, in 6, where barriers averaged 1.0 eV. Six slower ones hadn't ended, and neither search can find a mechanism that wasn't among its routes.", "On our structures, mostly of non-metals, VASP's single points repeated 133 of r²SCAN+rVV10's barriers to 0.008 eV on average (1% of their mean size), and 159 reaction energies to 0.012 eV (1%). A finer k-mesh moved such values by under 0.01 eV on average (under 1%), and by 0.17 eV at most.", "Energies are electronic ones, extrapolated to no smearing, with no zero-point, thermal or entropy terms and no spin–orbit coupling. They hold for this slab and coverage, and the slab's size wasn't varied for this case."], "reacting_bonds": {"site_and_mechanism": "GeH₃ goes to a surface Ge atom and H to the other", "bonds_to_form": ["Ge159–Ge12", "H160–Ge11"], "bonds_to_break": ["Ge159–H160"]}, "outcome": "One saddle was found on the path.", "values": [{"quantity": "barrier", "definition": "The energy of the saddle less that of the adsorbed complex. The path itself starts 0.04 eV above the latter, and no barrier between those two was calculated.", "eV": {"r²SCAN+rVV10": 0.59, "HSE06-D3(BJ)": 0.66, "rev-vdW-DF2": 0.66, "RPBE": 0.52, "ωB97M-V on a cluster": 0.84}, "agreement": "The slab's 3 methods with dispersion span 0.07 eV, or 12% of r²SCAN+rVV10's value.", "zero_point_term_to_add_eV": {"r²SCAN+rVV10": -0.05}}, {"quantity": "saddle's energy from the gas", "definition": "The energy of the saddle less that of the reactants apart. It's negative where the saddle lies below the gas's level.", "eV": {"r²SCAN+rVV10": 0.22, "HSE06-D3(BJ)": 0.19, "rev-vdW-DF2": 0.35, "RPBE": 0.7, "ωB97M-V on a cluster": 0.4}, "agreement": "The slab's 3 methods with dispersion agree on the sign, and span 0.16 eV, or 73% of r²SCAN+rVV10's value. RPBE, without dispersion, has the same sign as r²SCAN+rVV10.", "zero_point_term_to_add_eV": {"r²SCAN+rVV10": -0.03}}, {"quantity": "reverse barrier", "definition": "The energy of the saddle less that of the path's end.", "eV": {"r²SCAN+rVV10": 2.06, "HSE06-D3(BJ)": 2.12, "rev-vdW-DF2": 1.8, "RPBE": 1.8, "ωB97M-V on a cluster": 2.34}, "agreement": "The slab's 3 methods with dispersion span 0.32 eV, or 16% of r²SCAN+rVV10's value.", "zero_point_term_to_add_eV": {"r²SCAN+rVV10": -0.06}}, {"quantity": "largest rise", "definition": "Each method's own largest rise from one state to a later one, between the reactants and the products, among the states that it calculated. In r²SCAN+rVV10 it's from the adsorbed complex to the saddle.", "eV": {"r²SCAN+rVV10": 0.59, "HSE06-D3(BJ)": 0.66, "rev-vdW-DF2": 0.66, "RPBE": 0.7, "ωB97M-V on a cluster": 0.84}, "agreement": "The slab's 3 methods with dispersion span 0.07 eV, or 12% of r²SCAN+rVV10's value.", "zero_point_term_to_add_eV": {"r²SCAN+rVV10": -0.05}}, {"quantity": "adsorption energy", "definition": "The energy of the adsorbed complex less that of the reactants apart. It's negative where the gas binds, before it reacts. Only places near the reacting sites were searched.", "eV": {"r²SCAN+rVV10": -0.36, "HSE06-D3(BJ)": -0.47, "rev-vdW-DF2": -0.31, "RPBE": 0.18, "ωB97M-V on a cluster": -0.44}, "agreement": "The slab's 3 methods with dispersion agree on the sign, and span 0.16 eV, or 44% of r²SCAN+rVV10's value. RPBE, without dispersion, has the opposite sign to r²SCAN+rVV10.", "zero_point_term_to_add_eV": {"r²SCAN+rVV10": 0.02}}, {"quantity": "reaction energy", "definition": "The energy of the path's end less that of the reactants apart. It's negative where the step releases energy. The product is the minimum in which this path ends, and may not be the lowest.", "eV": {"r²SCAN+rVV10": -1.84, "HSE06-D3(BJ)": -1.93, "rev-vdW-DF2": -1.45, "RPBE": -1.1, "ωB97M-V on a cluster": -1.93}, "agreement": "The slab's 3 methods with dispersion agree on the sign, and span 0.48 eV, or 26% of r²SCAN+rVV10's value. RPBE, without dispersion, has the same sign as r²SCAN+rVV10.", "zero_point_term_to_add_eV": {"r²SCAN+rVV10": 0.03}}], "rate_constants": {"about": "log₁₀ of rates in s⁻¹ over one saddle at one site, by harmonic transition-state theory. Each takes its method's energies, and r²SCAN+rVV10's quantum vibrations of the atoms that the zero-point terms cover, with those under 50 cm⁻¹ raised to that. The spread is that of the methods with dispersion. It isn't the whole error, since tunnelling, other paths, anharmonic motion and the other atoms' entropy are left out. None is given where a barrier is too low for the theory, or from a molecule that the method binds by under 3kT. They haven't been checked against measurements, and aren't rates of growth or etching.", "tables": [{"of": "From the gas over the saddle. It's for a free site and an ideal gas at 1 Torr, and holds while adsorbed molecules mostly desorb again. None is given where they would mostly fill the site.", "rates": [{"celsius": 300, "log10_per_second": {"r²SCAN+rVV10": 0.8, "HSE06-D3(BJ)": 1.1, "rev-vdW-DF2": -0.3, "RPBE": -3.4, "ωB97M-V on a cluster": -0.8}, "spread_in_decades": 1.9}, {"celsius": 400, "log10_per_second": {"r²SCAN+rVV10": 1.1, "HSE06-D3(BJ)": 1.4, "rev-vdW-DF2": 0.2, "RPBE": -2.4, "ωB97M-V on a cluster": -0.2}, "spread_in_decades": 1.6}, {"celsius": 500, "log10_per_second": {"r²SCAN+rVV10": 1.4, "HSE06-D3(BJ)": 1.6, "rev-vdW-DF2": 0.6, "RPBE": -1.7, "ωB97M-V on a cluster": 0.2}, "spread_in_decades": 1.4}]}, {"of": "From the adsorbed complex over the saddle. The molecule can desorb instead, so this doesn't rank gases by how readily they react.", "rates": [{"celsius": 300, "log10_per_second": {"r²SCAN+rVV10": 7.5, "HSE06-D3(BJ)": 6.8, "rev-vdW-DF2": 6.9, "RPBE": null, "ωB97M-V on a cluster": 5.2}, "spread_in_decades": 2.3}, {"celsius": 400, "log10_per_second": {"r²SCAN+rVV10": 8.2, "HSE06-D3(BJ)": 7.6, "rev-vdW-DF2": 7.7, "RPBE": null, "ωB97M-V on a cluster": 6.3}, "spread_in_decades": 1.9}, {"celsius": 500, "log10_per_second": {"r²SCAN+rVV10": 8.7, "HSE06-D3(BJ)": 8.3, "rev-vdW-DF2": 8.3, "RPBE": null, "ωB97M-V on a cluster": 7.1}, "spread_in_decades": 1.6}]}, {"of": "Backwards from the path's end over the saddle.", "rates": [{"celsius": 300, "log10_per_second": {"r²SCAN+rVV10": -4.8, "HSE06-D3(BJ)": -5.3, "rev-vdW-DF2": -2.4, "RPBE": -2.5, "ωB97M-V on a cluster": -7.2}, "spread_in_decades": 4.8}, {"celsius": 400, "log10_per_second": {"r²SCAN+rVV10": -2.1, "HSE06-D3(BJ)": -2.6, "rev-vdW-DF2": -0.1, "RPBE": -0.2, "ωB97M-V on a cluster": -4.2}, "spread_in_decades": 4.1}, {"celsius": 500, "log10_per_second": {"r²SCAN+rVV10": -0.1, "HSE06-D3(BJ)": -0.5, "rev-vdW-DF2": 1.6, "RPBE": 1.5, "ωB97M-V on a cluster": -1.9}, "spread_in_decades": 3.5}]}]}, "notes": ["HSE06-D3(BJ)'s values, and those on a cluster that build on them, are less sure, since the program warned of the adsorbed complex (dispersion reference change)."], "states": {"about": "All of these are r²SCAN+rVV10's, unless a key names another method. An atom's number is its place in the cell, and a bonded neighbour is any atom within about 1.3 times the sum of the covalent radii, which at a saddle can be a mere contact. Energies count from the surface before the step, with any arriving gas far away. An imaginary wavenumber is from DFT's curvature along a direction that the optimiser's model gave, so its size is a lower limit. Stiff vibrations are the harmonic ones above 1300 cm⁻¹, of the atoms around the reacting bonds alone. Bader's charges are left out where their basins were doubtful, and on a slab with covalent bonds between like atoms, where their signs can mislead. Löwdin's are on another scale, and are too positive by the electrons that their orbitals miss, as their mean shows. A slab's gap and edges are those of the whole thin slab at its k-points, surface states and underside included, so they aren't the material's own. Those points omit Γ, so they can overstate even the slab's gap, and serve only to compare states. Where a molecule has no bound empty level, its LUMO is a state of its box. The dipole is the whole cell's, and is positive where its positive end is on top.", "in_order": [{"state": "the surface before the step", "is": "a minimum", "bonded_neighbours_Å": {"Ge11": "Ge23 2.43, Ge27 2.44, Ge12 2.50", "Ge12": "Ge11 2.50, Ge28 2.52, Ge24 2.52"}, "loewdin_charges_e": {"Ge11": 0.21, "Ge12": -0.1, "mean of all atoms": 0.03}, "gap_eV": {"r²SCAN+rVV10": 1.12, "HSE06-D3(BJ)": 1.5}, "band_edges_from_the_vacuum_eV": {"r²SCAN+rVV10": {"highest_filled": -5.08, "lowest_empty": -3.97}, "HSE06-D3(BJ)": {"highest_filled": -5.24, "lowest_empty": -3.74}}, "dipole_e_Å": 0.15}, {"state": "the arriving gas", "is": "a molecule of GeH₄", "lengths_Å": {"Ge159–H160": 1.52}, "stiff_vibrations_per_cm": [2165, 2175, 2176, 2176], "bonded_neighbours_Å": {"Ge159": "H160 1.52, H163 1.52, H162 1.52, H161 1.52", "H160": "Ge159 1.52"}, "loewdin_charges_e": {"Ge159": 0.39, "H160": -0.04, "mean of all atoms": 0.04}, "homo_lumo_gap_eV": {"r²SCAN+rVV10": 8.5, "HSE06-D3(BJ)": 8.66}}, {"state": "the adsorbed complex", "is": "a minimum off the path, the lowest that was found with the gas whole, which may lie at another site", "energy_eV": -0.36, "lengths_Å": {"Ge159–H160": 1.58, "H160–Ge11": 2.0, "Ge159–Ge11": 3.24}, "stiff_vibrations_per_cm": [1801, 2157, 2184, 2194], "bonded_neighbours_Å": {"Ge11": "Ge23 2.45, Ge27 2.45, Ge12 2.54", "Ge159": "H161 1.52, H162 1.52, H163 1.52, H160 1.58", "H160": "Ge159 1.58"}, "loewdin_charges_e": {"Ge11": 0.19, "Ge159": 0.47, "H160": -0.05, "mean of all atoms": 0.03}, "gap_eV": {"r²SCAN+rVV10": 1.42, "HSE06-D3(BJ)": 1.82}, "dipole_e_Å": 0.37}, {"state": "the path's start", "is": "a minimum", "energy_eV": -0.32, "lengths_Å": {"Ge159–Ge12": 3.95, "H160–Ge11": 2.0, "Ge159–H160": 1.58}}, {"state": "the saddle", "is": "a saddle", "energy_eV": 0.22, "lengths_Å": {"Ge159–Ge12": 2.97, "H160–Ge11": 1.68, "Ge159–H160": 1.81}, "angles_deg": {"H160–Ge159–Ge12": 73, "Ge159–H160–Ge11": 129}, "imaginary_wavenumber_per_cm": 291, "stiff_vibrations_per_cm": [1490, 2064, 2132, 2174], "bonded_neighbours_Å": {"Ge11": "H160 1.68, Ge27 2.45, Ge23 2.45, Ge12 2.52", "Ge12": "Ge24 2.49, Ge28 2.49, Ge11 2.52, Ge159 2.97", "Ge159": "H162 1.52, H163 1.52, H161 1.54, H160 1.81, Ge12 2.97", "H160": "Ge11 1.68, Ge159 1.81"}, "loewdin_charges_e": {"Ge11": 0.14, "Ge12": -0.14, "Ge159": 0.46, "H160": -0.05, "mean of all atoms": 0.03}, "gap_eV": {"r²SCAN+rVV10": 1.31, "HSE06-D3(BJ)": 1.67}, "dipole_e_Å": 0.36}, {"state": "the path's end", "is": "a minimum", "energy_eV": -1.84, "lengths_Å": {"Ge159–Ge12": 2.42, "H160–Ge11": 1.54, "Ge159–H160": 4.03}, "stiff_vibrations_per_cm": [2046, 2115, 2132, 2137], "bonded_neighbours_Å": {"Ge11": "H160 1.54, Ge27 2.45, Ge23 2.45, Ge12 2.50", "Ge12": "Ge159 2.42, Ge28 2.45, Ge24 2.45, Ge11 2.50", "Ge159": "H161 1.53, H162 1.53, H163 1.53, Ge12 2.42", "H160": "Ge11 1.54"}, "loewdin_charges_e": {"Ge11": 0.1, "Ge12": 0.01, "Ge159": 0.28, "H160": -0.02, "mean of all atoms": 0.03}, "gap_eV": {"r²SCAN+rVV10": 1.78, "HSE06-D3(BJ)": 2.17}, "dipole_e_Å": 0.2}]}, "structures": {"about": "Positions in Å of the reacting groups and the atoms that hold them, with the vacuum along +z. The slab is periodic in its plane, so two bonded atoms may be printed a cell apart. The minima and saddles are r²SCAN+rVV10's.", "the path's start": "Ge11 9.04 8.00 15.03; Ge12 11.48 8.00 15.76; Ge23 8.11 5.96 14.05; Ge24 11.88 6.11 14.13; Ge27 8.10 10.04 14.05; Ge28 11.88 9.89 14.13; Ge159 8.41 7.86 18.23; H160 7.98 8.02 16.73; H161 7.10 7.80 19.01; H162 9.20 6.56 18.33; H163 9.24 9.07 18.58", "the saddle": "Ge11 8.90 8.00 15.12; Ge12 11.38 8.00 15.59; Ge23 8.09 5.95 14.05; Ge24 11.90 6.07 14.11; Ge27 8.09 10.05 14.05; Ge28 11.90 9.93 14.11; Ge159 9.83 7.83 18.12; H160 8.63 8.00 16.78; H161 8.54 7.90 18.94; H162 10.39 6.43 18.26; H163 10.72 8.97 18.61", "the path's end": "Ge11 8.76 8.00 15.33; Ge12 11.26 8.00 15.34; Ge23 8.12 6.00 14.07; Ge24 11.88 6.01 14.07; Ge27 8.12 10.00 14.07; Ge28 11.88 10.00 14.06; Ge159 12.17 8.07 17.58; H160 8.22 8.00 16.77; H161 11.43 9.11 18.43; H162 12.05 6.71 18.26; H163 13.65 8.46 17.50"}, "run_times": ["relaxations with the learned potential PET-MAD and D3(BJ) (158 atoms): 27 s on 8 vCPUs (Intel Xeon).", "search for the step's paths with the learned potential PET-MAD and D3(BJ) (163 atoms): 3,195 s on 16 vCPUs (AMD EPYC).", "r²SCAN+rVV10 relaxation in our DFT code, with the learned potential PET-MAD choosing the steps, 4 runs (158 to 163 atoms): 108 to 658 s each on 16 vCPUs (AMD EPYC).", "r²SCAN+rVV10 single point in our DFT code, with a search for lower electronic states, 7 runs (158 to 163 atoms): 311 to 433 s each on 16 vCPUs (AMD EPYC).", "r²SCAN+rVV10 relaxation of a molecule in our DFT code, with the learned potential PET-MAD choosing the steps (5 atoms): 18 s on 8 vCPUs (AMD EPYC).", "r²SCAN+rVV10 single point of a molecule in our DFT code, with a search for lower electronic states (5 atoms): 19 s on 8 vCPUs (AMD EPYC).", "r²SCAN+rVV10 search for saddles and their ends in our DFT code, with the learned potential PET-MAD choosing the steps (163 atoms): 2,398 s on 16 vCPUs (AMD EPYC).", "rev-vdW-DF2 single point of a molecule in our DFT code, with a search for lower electronic states (5 atoms): 11 s on 8 vCPUs (AMD EPYC).", "RPBE single point of a molecule in our DFT code, with a search for lower electronic states (5 atoms): 6 s on 8 vCPUs (AMD EPYC).", "HSE06-D3(BJ) single point of a molecule in our DFT code, with a search for lower electronic states (5 atoms): 16 s on 8 vCPUs (AMD EPYC).", "rev-vdW-DF2 single point in our DFT code, with a search for lower electronic states (158 atoms): 143 s on 16 vCPUs (AMD EPYC).", "RPBE single point in our DFT code, with a search for lower electronic states (158 atoms): 138 s on 16 vCPUs (AMD EPYC).", "HSE06-D3(BJ) single point in our DFT code, with a search for lower electronic states (158 atoms): 40 s on one H200.", "rev-vdW-DF2 single points on 3 structures in our DFT code, with a search for lower electronic states (163 atoms): 713 s on 16 vCPUs (AMD EPYC).", "RPBE single points on 3 structures in our DFT code, with a search for lower electronic states (163 atoms): 641 s on 16 vCPUs (AMD EPYC).", "HSE06-D3(BJ) single points on 3 structures in our DFT code, with a search for lower electronic states (163 atoms): 119 s on one H200.", "r²SCAN+rVV10 force constants by finite differences in our DFT code, 4 runs (158 to 163 atoms): 803 to 2,329 s each on 16 vCPUs (AMD EPYC).", "r²SCAN+rVV10 force constants by finite differences in our DFT code (5 atoms): 53 s on 8 vCPUs (AMD EPYC).", "single points of a molecule or a capped cluster in HSE06-D3(BJ), ωB97M-V, r²SCAN+rVV10, in a triple-zeta basis, in our DFT code, 2 runs (5 to 21 atoms): 4 to 26 s each on 8 vCPUs (AMD EPYC).", "single points of a molecule or a capped cluster in HSE06-D3(BJ), ωB97M-V, r²SCAN+rVV10, in a triple-zeta basis, in our DFT code, 3 runs (26 atoms): 47 to 59 s each on 16 vCPUs (AMD EPYC, Intel Xeon)."]}